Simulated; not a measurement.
{"formula": "LaMgCo", "space_group": "P-62m", "property": "a calculation that gave no result", "of": {"calculation": "magnetocrystalline anisotropy", "settings": {"functional": "r2SCAN", "self-consistent": false}}, "method": {"name": "magnetocrystalline anisotropy, for the crystal as relaxed in r²SCAN", "program": "dft"}, "notes": ["The remaining notes are on the crystal's structure and ground state.", "r²SCAN puts the magnetic metals Cr, Fe and Co too low in energy beside many of their compounds, so one that has been made can seem unstable, most of all where that element is among its competing phases.", "r²SCAN can give a metal moments that are too large, or that the real one lacks, and can choose the wrong order."], "caution": "The crystal's structure or ground state is in some doubt; see the notes after the results.", "structure": {"cell": {"a": 7.745, "c": 4.04}, "sites": [["La", "3f", 0.4189, 0, 0], ["Mg", "3g", 0.7664, 0, 0.5], ["Co", "1a", 0, 0, 0], ["Co", "2d", "1/3", "2/3", 0.5]], "relaxed_in": "r²SCAN", "starting_structure": "a calculated one from the Alexandria database"}, "ground_state": {"method": "r²SCAN", "program": "dft", "energy_above_hull_meV_per_atom": 164, "magnetic_order": "antiferromagnetic"}, "notes_on_the_results": {"notes": ["The anisotropy is not settled, since the spins' response to spin–orbit coupling comes out unstable. An unstable response may be the method's fault, or the calculated collinear order may be no minimum.", "The remaining notes are on the crystal's structure and ground state.", "Another structure of this formula, one from Alexandria in space group Cmcm, lies 87 meV per atom below the crystal.", "In its magnetic order, a distortion strains the crystal by up to 1.9% and shifts atoms by up to 0.05 Å, which is averaged out in the structure that is given."]}, "run_times": {"this_calculation": ["r²SCAN single point with force-theorem magnetic anisotropy, stopped by an error, 3 runs (18 atoms, 135 k-points, spin-polarised): 5.2 to 9.5 min each on 16 vCPUs (Intel Xeon), summing to 21 min."]}}